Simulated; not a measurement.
{"formula": "Cu2CdSnTe2S2", "space_group": "Fmm2", "property": "point defect", "of": {"defect": "Cd vacancy"}, "method": {"name": "HSE06 supercell at one k-point, with the atoms held where r²SCAN+rVV10 left them after a search in PBEsol, and corrected for its size", "program": "VASP 6.6.1, with our DFT code for the band gap and the permittivities, and pydefect 0.10.1 for the correction", "known_error": "This sort of defect wasn't checked systematically, but donors' levels deeper than 0.1 eV were 0.3 eV from measured ones on average, and anion vacancies' 0.5 eV; those tests had no host whose gap r²SCAN closes."}, "notes": ["At a charge of 0 or above, the vacancy's holes can bond the anions around it in many ways. So further starting structures brought those anions together, or moved one towards the empty site. The most promising new structures, if any, were also relaxed in r²SCAN+rVV10, and count where it finds them clearly lower. A still lower one isn't ruled out.", "A shallow level's depth isn't the hybrid's own, since the model takes its mass and permittivity from the study in r²SCAN.", "The remaining notes are on the crystal's structure and ground state.", "r²SCAN+rVV10 puts Cu's and Ag's filled d levels too high, so such a compound's gap is typically 0.6 to 1.1 eV too narrow, and can close."], "caution": "Some of these results are doubtful; see the notes after them.", "values": {"host_band_gap_eV": 0.56, "stable_charges": [0, -1, -2], "transition_levels": [{"charges": "0/-1", "above_valence_band_eV": 0.03, "below_conduction_band_eV": 0.53, "kind": "shallow acceptor"}, {"charges": "-1/-2", "above_valence_band_eV": 0.12, "below_conduction_band_eV": 0.44, "kind": "shallow acceptor"}]}, "structure": {"cell": {"a": 8.31, "b": 8.333, "c": 11.581}, "sites": [["Cu", "8b", 0.25, 0.25, 0], ["Cd", "4a", 0, 0, 0.2059], ["Sn", "4a", 0, 0, 0.7189], ["Te", "8c", 0, 0.247, 0.3694], ["S", "8d", 0.2372, 0, 0.5879]], "relaxed_in": "r²SCAN+rVV10", "starting_structure": "a calculated one from the Open Quantum Materials Database"}, "ground_state": {"method": "r²SCAN+rVV10", "program": "our DFT code", "energy_above_hull_meV_per_atom": 58, "magnetic_order": "none"}, "notes_on_the_results": {"notes": ["Charges from +2 to −2 were calculated, in a supercell of 48 atoms whose images lie 11.0 Å apart. There, at one mean-value k-point, away from Γ, VASP relaxed 16 defect structures with PBEsol, and then, with r²SCAN+rVV10, the best at each charge that the defect held. A relaxation stops, often at its first step in the second functional, once it is predicted to gain under 4 meV more in the first or 8 meV in the second, and that gain is counted. One that runs out of steps may have up to 50 meV left. The size correction (after Kumagai and Oba) uses a static permittivity of 12.0 to 13.9 by axis, from our DFT code's perturbation theory with r²SCAN. That functional gives this crystal a direct gap of only 0.06 eV, so the permittivity is a rough one, from a coarse k-mesh that avoids the points of high symmetry.", "VASP then ran HSE06 on three of the defect's structures and on the perfect cell, with the atoms held. Those are the states that were stable in r²SCAN or might become so, and the hybrid hasn't tested any other charge. The valence-band top is the perfect cell's highest level, moved by r²SCAN's step from its k-point to the true top, and the gap of 0.6 eV is HSE06's by our DFT code. Spin–orbit coupling is left out, and may narrow that gap by up to a few tenths of an eV.", "As the Fermi level rises through the gap, the defect's charge goes from 0 to −1, then −2. (0/−1) is shallow: no deeper state of its hole was found, and a hydrogen-like model with a calculated band mass of 0.37 free-electron masses binds it by roughly 0.03 eV. (−1/−2) is shallow: no deeper state of its hole was found, and a hydrogen-like model with a calculated band mass of 0.37 free-electron masses binds it by roughly 0.12 eV. No positive state was found to be stable in the gap.", "Counting from the valence-band top, the study from r²SCAN+rVV10's energies, in the same gap, has (0/−1) shallow, about 0.03 eV from the valence-band top by a hydrogen-like model; (−1/−2) shallow, about 0.12 eV from the valence-band top by a hydrogen-like model.", "At a charge of −2, its 2 nearest S (at first 2.58 Å away) move about 0.05 Å inwards, and its 2 nearest Te (at first 2.80 Å away) move about 0.35 Å inwards.", "In HSE06 some of the charge is in a band at a charge of −1, so that state is left out.", "These further numbers aren't settled. A state at a charge of −1 isn't counted, since some of the charge is in a band. If it is counted, then by HSE06's own states, at 0, −1 and −2, (−1/−2) lies 0.28 eV below the conduction-band bottom. The energy of so spread a hole depends on the cell. At its one k-point, the perfect crystal's highest filled level lies 0.22 eV below the valence-band top, and the hole gains up to 0.11 eV by exchange with itself.", "With so narrow a gap in r²SCAN the bands are far from parabolic, so the band mass is rough, and so is a shallow level's depth.", "In r²SCAN+rVV10 the crystal's bands meet or nearly do, so its step to the valence-band top is rough."]}, "run_times": {"this_property": ["Our DFT code, r²SCAN single point, 2 runs (8 atoms): 5 s (4×4×4 k-mesh) and 51 s (432 k-points) on 4 vCPUs.", "Our DFT code, r²SCAN single point with band energies, 4 runs (8 atoms): from 8 s (5×5×5 k-mesh, bands at 4 k-points) to 50 s (245 k-points, bands at 183 k-points) on 4 vCPUs, summing to 96 s.", "Our DFT code, HSE06 single point with band energies, 2 runs (8 atoms, 75 k-points): 56 s (bands at 4 k-points) and 86 s (bands at 2 k-points) on 16 vCPUs.", "Our DFT code, HSE06 single point (8 atoms, 75 k-points): 65 s on 16 vCPUs (Intel Xeon).", "Our DFT code, r²SCAN DFPT permittivity and Born charges with their ground state (8 atoms, 45 k-points): 9.7 min on 4 vCPUs (Intel Xeon Platinum 8488C).", "Our DFT code, r²SCAN DFPT Γ-point phonons with their ground state (8 atoms, 45 k-points): 7.8 min on 16 vCPUs (AMD EPYC).", "pydefect, finite-size charge corrections, 13 runs: 2 to 3 s each on 4 vCPUs, summing to 31 s.", "Its runs, timed or not, include those on the perfect crystal, and the semilocal search for the defect's structures."]}}